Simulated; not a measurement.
{"formula": "NaPuH2Br8", "space_group": "P-1", "property": "Bader charges", "method": {"name": "r²SCAN+rVV10, with Bader's analysis of the density", "program": "our DFT code", "known_error": "In our tests on over 100 crystals, our DFT code's and VASP's mean charges of an element differed by 0.01 e in the median, and by about 0.3 e at most, in perchlorates, where our DFT code's match a calculation with all the electrons."}, "notes": ["Sites are numbered by element in the order of the structure's list, and are given only where an element's atoms differ by 0.05 e or more.", "A Bader charge is not an oxidation state: in a salt it's usually smaller, and in an alloy it also counts how the atoms share the space.", "Our own script averages the atoms' charges, and gives any maximum of the density on a bond between two like atoms of a non-metal or metalloid to those atoms.", "The values leave out spin–orbit coupling.", "The remaining notes are on the crystal's structure and ground state.", "A partly filled 5f shell has several states in r²SCAN, and a calculation can end in one that is up to 0.1 eV per atom above the lowest, with another gap and another ranking of the magnetic orders.", "r²SCAN puts the filled 5f levels of plutonium too high and the empty ones too low, so the real gap may be much wider than r²SCAN's, as it was by 1.5 to 2 eV in our tests of three dioxides.", "r²SCAN+rVV10 can choose the wrong magnetic order, or give one to a crystal that really has none."], "caution": "The crystal's structure or ground state is in some doubt; see the notes after the results.", "structure": {"cell": {"a": 6.472, "b": 6.731, "c": 8.119, "alpha": 89.64, "beta": 89.58, "gamma": 85.15}, "sites": [["Na", "1a", 0, 0, 0], ["Pu", "1b", 0, 0, 0.5], ["H", "2i", 0.2628, 0.3353, 0.1831], ["Br", "2i", 0.2448, 0.8165, 0.268], ["Br", "2i", 0.2385, 0.304, 0.494], ["Br", "2i", 0.2436, 0.8179, 0.732], ["Br", "2i", 0.2734, 0.3277, 0.0058]], "relaxed_in": "r²SCAN+rVV10", "starting_structure": "a calculated one from the Alexandria database"}, "values": {"mean_charges_e": {"Na": 0.87, "Pu": 2.04, "H": 0.19, "Br": -0.41}, "charges_of_unlike_sites_e": {"Br1": -0.51, "Br2": -0.43, "Br3": -0.5, "Br4": -0.2}, "mean_basin_volumes_Å3": {"Na": 9.3, "Pu": 18.0, "H": 5.5, "Br": 39.0}}, "ground_state": {"method": "r²SCAN+rVV10", "program": "our DFT code", "energy_above_hull_meV_per_atom": 48, "magnetic_order": "antiferromagnetic"}, "notes_on_the_results": {"notes": ["The remaining notes are on the crystal's structure and ground state.", "The ground state's moments on plutonium are the spins alone, without the orbital moments that spin–orbit coupling brings. The real moments on plutonium, and their order, may be quite different, or they may vanish."]}, "run_times": {"this_property": ["Our DFT code, r²SCAN+rVV10 single point with Bader charges (24 atoms, 54 k-points, spin-polarised): 12 min on 16 vCPUs (Intel Xeon)."]}}